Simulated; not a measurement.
{"formula": "MnPd3Cu4", "space_group": "I4/mmm", "property": "orbital make-up of the electronic states", "method": {"name": "r²SCAN, with Löwdin's projections of the states", "program": "our DFT code", "known_error": "In our tests on 61 crystals, our DFT code and VASP agreed within 0.05 eV on a centre and 1 point on a share nine times in ten, but another choice of orbitals often changes a share by 10 to 60% of itself, and typically moves a centre by 0.1 eV, or by 0.3 for an early metal's d and 0.7 for a metal's p."}, "notes": ["Our DFT code projects the states on free atoms' orbitals, made orthogonal by Löwdin's method, and our own script averages over energy, so counts and shares are approximate.", "A shell's centre is the mean energy of the middle 80% of its filled states, over all its element's atoms, and its marks are the means around their 10% and 90% points. Its count includes its share of the bonds, so a formally empty shell has one too.", "Energies are from the Fermi level, and states are counted down to −12 eV. A shell may have gaps between its marks, so its centre is a mean and needn't be a level. Weight in a distant band can pull a mark far out, and the centre too.", "Densities of states are of both spins, and are converged to about 5%, except beside narrow peaks and in dips. Those at the Fermi level are averaged over about 0.1 eV, so beside a steep edge they take in its tail.", "The remaining notes are on the crystal's structure and ground state.", "r²SCAN can give a metal moments that are too large, or that the real one lacks, and can choose the wrong order."], "caution": "Some of these results are doubtful; see the notes after them.", "structure": {"cell": {"a": 3.887, "c": 14.038}, "sites": [["Mn", "2a", 0, 0, 0], ["Pd", "2b", 0, 0, 0.5], ["Pd", "4e", 0, 0, 0.2506], ["Cu", "8g", 0, 0.5, 0.126]], "relaxed_in": "r²SCAN", "starting_structure": "a calculated one from the Alexandria database"}, "values": {"filled_shells": {"Mn 3d": {"electrons_per_atom": 5.5, "centre_eV": -3.45, "lower_mark_eV": -5.1, "upper_mark_eV": -1.6}, "Pd 4d": {"electrons_per_atom": 9.5, "centre_eV": -3.01, "lower_mark_eV": -5.0, "upper_mark_eV": -1.0}, "Cu 3d": {"electrons_per_atom": 9.8, "centre_eV": -2.68, "lower_mark_eV": -4.3, "upper_mark_eV": -1.4}}, "states_at_the_fermi_level_per_eV_per_atom": 0.42, "mean_states_per_eV_per_atom_in_ranges_from_the_fermi_level": {"−1.5 to 0 eV": 1.0, "−0.3 to 0 eV": 0.28, "0 to 0.3 eV": 0.43, "0 to 1.5 eV": 0.39}, "shares_at_the_fermi_level_percent": {"Pd 4d": 31, "Cu 3d": 17, "Mn 3d": 7, "the rest": 45}, "states_at_the_fermi_level_per_eV_per_atom_of_its_element": {"Mn 3d": 0.23, "Pd 4d": 0.35, "Cu 3d": 0.14}}, "ground_state": {"method": "r²SCAN", "program": "our DFT code", "energy_above_hull_meV_per_atom": 64, "magnetic_order": "antiferromagnetic", "kind_of_order_is_decided_in_this_method": false}, "notes_on_the_results": {"notes": ["Within 1.5 eV of the Fermi level the density of states, per eV and atom and averaged over about 0.1 eV, is highest (1.90) at the lower end of that range. Within 1.5 eV of the Fermi level it is lowest (0.25) at −0.20 eV.", "The rest of the states lies in shells that aren't named, such as most elements' outer s, or in no orbital, as between the atoms. At the Fermi level it is so large that the named shells are a poor description. Most metals' empty p shells aren't projected on, so their neighbours' counts and shares take in part of that weight.", "The remaining notes are on the crystal's structure and ground state.", "Another structure of this formula, one from Alexandria in space group Immm, lies 48 meV per atom below the crystal.", "The magnetic order is undecided, since the lowest states are too close to rank with confidence."]}, "run_times": {"this_property": ["Our DFT code, r²SCAN single point with density of states (16 atoms, 243 k-points, 1,445-point k-mesh for the density of states, spin-polarised): 30 s on 16 vCPUs (AMD EPYC)."]}}